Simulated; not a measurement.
{"material": "amorphous Si₆₆Zr₁₉La₁₅ oxynitride with 35% N", "nominal_atomic_percent": {"La": 5.69, "N": 21.73, "O": 40.36, "Si": 25.02, "Zr": 7.2}, "how_its_cells_were_made": "The learned potential PET-MAD-S 1.6 cooled 6 melts of about 100 atoms (starting temperature 3500 to 4100 K) at 77 to 91 K/ps, with its pressure corrected to DFT's, to 45% of their starting temperature, and then to 300 K in a few ps. VASP, in r²SCAN+rVV10 without spin, then relaxed each glass's atoms and volume at 0 K. Springs kept the hot anions from pairing. So fast a quench leaves more disorder than a real glass has, and the composition may really crystallise or unmix.", "cell": "Number 3 of 6. One cell's values scatter about the glass's.", "atoms_in_the_cell": {"La": 6, "N": 22, "O": 40, "Si": 25, "Zr": 7}, "structure": {"method": "A learned potential's quench, last relaxed in r²SCAN+rVV10 by our DFT code.", "cubic_cell_side_angstrom": 10.889, "positions_angstrom": {"La": [[0.76, 4.12, 9.59], [5.44, 3.97, 9.9], [6.11, 7.27, 3.14], [1.65, 3.71, 5.15], [10.66, 8.46, 6.82], [5.23, 1.11, 5.84]], "N": [[5.32, 6.52, 10.65], [2.73, 8.05, 6.2], [2.58, 10.71, 0.03], [9.17, 1.47, 8.09], [5.26, 10.4, 9.8], [1.72, 1.62, 8.83], [0.87, 6.42, 5.26], [3.1, 8.1, 9.88], [1.25, 6.53, 8.15], [6.82, 10.8, 7.43], [9.04, 6.68, 7.02], [5.7, 5.08, 5.5], [6.72, 3.07, 4.6], [7.48, 0.45, 4.06], [5.34, 9.64, 3.51], [10.59, 0.33, 10.29], [1.34, 2.22, 0.62], [1.41, 2.25, 3.24], [8.03, 4.01, 7.03], [10.56, 3.9, 7.22], [3.39, 6.72, 1.75], [8.21, 5.59, 4.61]], "O": [[10.36, 0.45, 3.02], [0.57, 8.85, 9.2], [1.76, 10.32, 7.32], [4.02, 2.98, 4.63], [4.8, 2.15, 8.17], [0.66, 1.27, 5.85], [3.11, 10.72, 5.19], [3.62, 1.33, 2.33], [0.31, 9.56, 4.75], [3.04, 3.9, 9.04], [7.73, 7.05, 9.74], [0.87, 6.75, 10.77], [4.44, 8.9, 0.8], [6.27, 0.0, 1.42], [9.76, 2.77, 10.68], [5.81, 5.84, 8.14], [6.68, 7.64, 5.62], [9.19, 7.94, 4.71], [8.57, 2.5, 2.66], [0.18, 7.26, 2.44], [9.15, 10.26, 6.22], [9.08, 2.19, 5.35], [9.1, 9.68, 8.72], [5.06, 4.81, 2.9], [2.48, 5.27, 3.56], [9.96, 8.69, 0.36], [10.6, 4.26, 3.16], [4.36, 10.05, 7.26], [7.45, 4.56, 10.73], [2.77, 2.1, 6.76], [9.36, 6.17, 0.8], [5.51, 2.03, 0.05], [9.5, 5.26, 9.22], [7.83, 0.78, 10.32], [4.26, 7.18, 4.38], [2.31, 9.41, 3.03], [5.81, 8.26, 8.29], [3.16, 5.45, 6.48], [7.88, 9.16, 2.75], [3.17, 3.84, 1.43]], "Si": [[10.56, 7.27, 0.9], [3.52, 5.15, 2.33], [1.38, 0.9, 10.43], [6.74, 10.34, 2.9], [5.7, 9.9, 8.24], [7.29, 4.44, 5.54], [10.22, 9.62, 9.94], [1.54, 7.54, 9.45], [9.31, 5.12, 7.56], [2.47, 2.4, 1.89], [4.01, 7.33, 0.32], [8.43, 5.72, 10.39], [7.99, 2.06, 4.08], [3.24, 2.48, 8.33], [1.52, 1.05, 7.2], [1.98, 6.54, 6.64], [9.28, 2.75, 6.9], [8.47, 10.81, 7.6], [6.24, 0.64, 10.78], [9.28, 1.45, 9.88], [8.17, 6.99, 5.62], [3.73, 9.7, 10.32], [5.24, 3.95, 4.31], [6.16, 6.97, 9.27], [3.0, 9.67, 6.44]], "Zr": [[10.49, 2.44, 2.1], [9.23, 10.0, 4.15], [1.32, 0.23, 4.04], [4.92, 6.68, 6.42], [2.38, 7.42, 3.81], [3.94, 10.28, 2.24], [10.23, 6.01, 3.9]]}}, "density": {"method": "The volume that VASP's r²SCAN+rVV10 gave after the learned potential's quench.", "known_error": "It was 4% from the measured density (root mean square) in 45 oxide glasses and dense films.", "g_per_cm3": 4.02}, "thermal_conductivity": {"method": "Calculated by the harmonic theory of Allen and Feldman, in r²SCAN+rVV10 without spin, by our plane-wave PAW DFT code. That relaxed the cell's atoms again at its volume, to 0.003 eV/Å, and found its force constants by perturbation theory, at 500 eV and Γ. They were interpolated to 4×4×4 wavevectors, with the long-ranged forces of the Born charges. A mode's diffusivity sums its couplings to the others by the heat flux, and we gave that sum's delta function a Gaussian's standard deviation of 1.4 meV, which is four spacings of the lower half of the modes. The modes have Bose–Einstein statistics, and the structure is frozen at every temperature. Anharmonicity, the long free paths of sound waves, any electrons' heat and a film's interfaces are left out.", "known_error": "It usually reads low, and it failed its check on films. For about 55 bulk oxide glasses at room temperature, it gave a median 0.8 of the measured value, and 0.65 to 1.1 for eight in ten. About a quarter of those were measured as diffusivities, which we multiplied by our own heat capacities. For 19 oxide and nitride films the median was 0.8 too, but that range was 0.5 to 1.6, and it predicted the changes between one laboratory's films no better than assuming none. In–Zn and In–Ga–Zn oxides read 0.45 to 0.75, and no oxide of Hf or Zr could be checked. Other temperatures are nearly unchecked, and the cold values can be much lower still, as Si₃N₄'s was at 100 K.", "at_300_k_w_per_m_k": 0.796, "along_x_y_and_z_at_300_k_w_per_m_k": [0.863, 0.819, 0.705], "by_temperature_w_per_m_k": {"100 K": 0.364, "150 K": 0.525, "200 K": 0.643, "250 K": 0.73, "300 K": 0.796, "400 K": 0.883, "500 K": 0.936, "600 K": 0.97}}, "dielectric_response": {"method": "Perturbation theory in r²SCAN+rVV10 by our DFT code, on a shifted 2×2×2 mesh, with the ions' part from the harmonic modes at Γ. One soft mode can dominate that part in a cell.", "known_error": "These weren't themselves checked against measurements. In 356 oxide cells both constants were a median 2% above those of a method in VASP, whose static constant erred by about 25% against measured oxides. That one was 1.6 to 1.8 times too high for five of nine films with much La or Zr, and only 0.4 to 0.6 of the four highest measured constants, those of Nb₂O₅, SrTa₂O₆, LaLuO₃ and a bismuth borate.", "electronic_dielectric_constant": 3.77, "static_dielectric_constant": 12.9, "mean_born_charges_e": {"La": 4.03, "N": -2.45, "O": -2.11, "Si": 3.24, "Zr": 4.72}}, "run_times": ["r²SCAN+rVV10 relaxation, perturbation theory with a field and Allen–Feldman sums in our DFT code (100 atoms): 363 s on 16 vCPUs (AMD EPYC)."]}